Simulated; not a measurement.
{"formula": "La2IrSi", "space_group": "Amm2", "property": "Mössbauer parameters", "of": {"nucleus": "193Ir"}, "method": {"name": "r²SCAN", "program": "dft", "known_error": "These runs use's own PAW data, which differ from the ground state's."}, "notes": ["Spin–orbit coupling is left out, which can move the gradients at and beside Ir. In our tests it moved some heavy elements' by next to nothing, and Bi's in Bi₂Se₃ by over half."], "structure": {"cell": {"a": 4.295, "b": 4.477, "c": 10.521}, "sites": [["La", "2a", 0, 0, 0], ["La", "2b", 0.5, 0, 0.2864], ["Ir", "2a", 0, 0, 0.7077], ["Si", "2b", 0.5, 0, 0.5885]], "relaxed_in": "r²SCAN", "starting_structure": "a calculated one from the Alexandria database"}, "values": {"sites": {"Ir": {"isomer_shift_mm_per_s": 1.54, "quadrupole_splitting_mm_per_s": -4.67, "Vzz_1e21_V_per_m2": -30.0, "asymmetry": 0.22, "Vzz_axis": "along a"}}}, "ground_state": {"method": "r²SCAN", "program": "dft", "energy_above_hull_meV_per_atom": 66, "magnetic_order": "none"}, "notes_on_the_results": {"notes": ["The parameters are for atoms at rest. Velocities are for the γ ray of 73 keV. The splitting has the sign of eQVzz, for the ground level's tabulated quadrupole moment Q of +751 mb (Stone, IAEA, INDC(NDS)-0833, 2021).", "By Löwdin's projections in the DFT code, Ir's d orbitals hold 8.09 electrons, and dxy + dx²−y² − (dxz + dyz)/2 − dz² is +0.11, with z along the axis of Vzz. These counts move charge from anions to cations, so they compare only between sites with like neighbours, and to about 0.03 electron. A positive imbalance makes Vzz more positive, but uneven p orbitals, which aren't counted, often outweigh it.", "The isomer shift is against Ir metal, from the density at the nucleus by a straight line that is fitted to the measured shifts of 7 sites. So few sites make the known error itself unsure, and five of them are complex ions, which we calculated in salts of our own choice."]}, "run_times": {"this_property": ["r²SCAN single point with electric field gradients (4 atoms, 9,750 k-points): 83 s on 16 vCPUs (Intel Xeon).", "r²SCAN single point with electric field gradients on a coarser k-mesh as a check (4 atoms, 3,840 k-points): 80 s on 4 vCPUs (Intel Xeon).", "r²SCAN single point (4 atoms, 2,048 k-points): 73 s on 4 vCPUs (Intel Xeon).", "Together these used 32 vCPU-minutes."]}}